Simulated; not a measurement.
{"formula": "V2Cr4Al3C3", "space_group": "C2/c", "property": "Bader charges", "method": {"name": "r²SCAN, with Bader's analysis of the density", "program": "our DFT code", "known_error": "In our tests on over 100 crystals, our DFT code's and VASP's mean charges of an element differed by 0.01 e in the median, and by about 0.3 e at most, in perchlorates, where our DFT code's match a calculation with all the electrons."}, "notes": ["A Bader charge is not an oxidation state: in a salt it's usually smaller, and in an alloy it also counts how the atoms share the space.", "Our own script averages the atoms' charges, and gives any maximum of the density on a bond between two like atoms of a non-metal or metalloid to those atoms.", "Electrons between the atoms, as in an electride, count as an atom's unless the density has a maximum there.", "The remaining notes are on the crystal's structure and ground state.", "r²SCAN puts the magnetic metals Cr, Fe and Co too low in energy beside many of their compounds, so one that has been made can seem unstable, most of all where that element is among its competing phases.", "r²SCAN can give a metal moments that are too large, or that the real one lacks, and can choose the wrong order."], "structure": {"cell": {"a": 8.604, "b": 4.966, "c": 13.208, "beta": 102.61}, "sites": [["V", "8f", 0.0547, 0.0841, 0.9134], ["Cr", "8f", 0.1114, 0.4174, 0.0845], ["Cr", "8f", 0.2215, 0.4162, 0.4156], ["Al", "4e", 0, 0.5706, 0.25], ["Al", "8f", 0.1726, 0.0891, 0.2499], ["C", "4c", 0.25, 0.25, 0], ["C", "8f", 0.0837, 0.2511, 0.4999]], "relaxed_in": "r²SCAN", "starting_structure": "a calculated one from the Open Quantum Materials Database"}, "values": {"mean_charges_e": {"V": 1.06, "Cr": 0.58, "Al": 0.12, "C": -1.6}, "mean_basin_volumes_Å3": {"V": 10.1, "Cr": 11.2, "Al": 14.5, "C": 9.7}}, "ground_state": {"method": "r²SCAN", "program": "our DFT code", "energy_above_hull_meV_per_atom": 51, "magnetic_order": "antiferromagnetic"}, "run_times": {"this_property": ["Our DFT code, r²SCAN single point with Bader charges (24 atoms, 336 k-points, spin-polarised): 5.8 min on 16 vCPUs (AMD EPYC)."]}}